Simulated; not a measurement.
{"formula": "AgAuF4", "space_group": "I4/mcm", "property": "point defect", "of": {"defect": "Au on Ag's site"}, "method": {"name": "r²SCAN supercell at one k-point, searched from several starting structures in PBEsol, corrected for its size, and set against HSE06's band edges", "program": "VASP 6.6.1, with our DFT code for the band edges and the permittivity, and pydefect 0.10.1 for the correction", "known_error": "This sort of defect wasn't checked systematically, but donors' levels deeper than 0.1 eV were 0.4 eV from measured ones on average, and anion vacancies' 0.6 eV; formation energies were 0.5 eV off for Schottky and Frenkel pairs, nearly all in halides, and a like calculation of neutral oxygen vacancies was 0.8 eV off."}, "notes": ["Charges from +4 to 0 were calculated, in a supercell of 60 atoms whose images lie 10.5 Å apart. There, at one mean-value k-point, away from Γ, VASP relaxed 15 defect structures with PBEsol, and then, with r²SCAN, the best at each charge that the defect held. A relaxation stops, often at its first step in the second functional, once it is predicted to gain under 4 meV more in the first or 8 meV in the second, and that gain is counted. One that runs out of steps may have up to 50 meV left. The size correction (after Kumagai and Oba) uses a static permittivity of 5.6 to 6.9 by axis.", "F₂ is taken as no richer than at 1000 K and 1 bar, and all else is at 0 K.", "The remaining notes are on the crystal's structure and ground state.", "r²SCAN puts Cu's and Ag's filled d levels too high, so such a compound's gap is typically 1 to 2 eV too narrow, and can close."], "caution": "Some of these results are doubtful; see the notes after them.", "structure": {"cell": {"a": 5.731, "c": 10.746}, "sites": [["Ag", "4a", 0, 0, 0.25], ["Au", "4d", 0, 0.5, 0], ["F", "16l", 0.1709, 0.6709, 0.1277]], "relaxed_in": "r²SCAN", "starting_structure": "a measured one from the Crystallography Open Database"}, "values": {"host_band_gap_eV": 2.67, "stable_charges": [0], "further_charges_may_be_stable": true, "transition_levels": [], "formation_energy_with_fermi_level_at_valence_band_top_eV": {"0": 0.47}, "formation_energy_with_fermi_level_in_mid_gap_eV": 0.47, "growth_for_these_energies": {"favours_the_defect": "most", "chemical_potentials_from_elements_at_0_K_eV": {"Au": 0.0, "Ag": -1.52}, "in_equilibrium_with": ["elemental Au", "solid Au₃F₈ from the Materials Project"]}, "opposite_growth": {"chemical_potentials_from_elements_at_0_K_eV": {"Au": -0.42, "Ag": -0.65}, "in_equilibrium_with": ["solid AgF₂ from the Materials Project"], "adds_to_formation_energy_eV": 1.29}}, "ground_state": {"method": "r²SCAN", "program": "our DFT code", "energy_above_hull_meV_per_atom": 0, "magnetic_order": "none"}, "notes_on_the_results": {"notes": ["Aligned by the mean electrostatic potential, HSE06's valence-band top lies 0.91 eV below r²SCAN's, and its conduction-band bottom 0.59 eV above r²SCAN's, whose gap is 1.17 eV with the supercell's settings. These values leave out spin–orbit coupling, which narrows the ground state's gap by 0.03 eV. Unless it is said below, a deep level stays put while those edges move, so its depth changes by that edge's shift.", "The defect is neutral at every Fermi level, with no level in the gap. It isn't clear whether one of its orbitals shifts with a band edge from r²SCAN to HSE06, which leaves its donor level (between 2.06 and 2.66 eV below the conduction-band bottom) unsettled.", "At a charge of 0, it has 8 F at 2.47 to 2.50 Å, where Ag had 8 F at 2.50 Å.", "Where Au has a partly filled d or f shell, its levels are less sure, since r²SCAN misplaces such a shell. No run was made at a negative charge, since the search stops where PBEsol shows no level of the defect's own for more electrons, so such a state isn't ruled out.", "These numbers aren't settled, and are only for information. With the Fermi level at the valence-band top, the formation energy came out at 0.77 eV at a charge of +1.", "With the Fermi level at the valence-band top, the formation energy is 1.67 eV at a charge of +2. By these runs that charge is never stable, and in a larger cell the defect may not keep it.", "Only the nearest neighbours are listed, so longer bonds may be left out. HSE06 often makes so wide a gap too narrow, by a few tenths of an eV or, in the widest, by over 2 eV, so levels may lie further from one edge or both than is given, and one just inside the true gap may be missed. The edges' error also passes into the formation energies of charged states, and of those with a shallow or localised carrier."]}, "run_times": {"this_property": ["Our DFT code, r²SCAN single point, 2 runs (12 atoms): 8 s (75 k-points) and 9 s (245 k-points) on 4 vCPUs (AMD EPYC).", "Our DFT code, HSE06 single point with band energies (12 atoms, 5×5×5 k-mesh, bands at 1 k-point): 54 s on 16 vCPUs (AMD EPYC).", "Our DFT code, r²SCAN single point with band energies (12 atoms, 5×5×5 k-mesh, bands at 4 k-points): 8 s on 4 vCPUs (AMD EPYC).", "Our DFT code, r²SCAN DFPT Γ-point phonons, permittivity and Born charges with their ground state (12 atoms, 147 k-points, further k-points of its own for the field's response): 42 s on 16 vCPUs (AMD EPYC).", "pydefect, finite-size charge corrections, 13 runs: 2 to 4 s each on 4 vCPUs (AMD EPYC), summing to 39 s.", "Its runs, timed or not, include those on the perfect crystal, and any on an element, but not those behind its hull of competing phases."]}}